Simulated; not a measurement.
{"material": "rutile TiO₂ with 1 Sn for Ti in 16 formula units, stress-free", "wanted": "its permittivity, soft modes and gap, as a capacitor's dielectric", "series": ["rutile TiO₂ with 1 M for Ti in 16 formula units, stress-free: M changes", "rutile TiO₂ with n times 1 Sn for Ti, in the lowest arrangement found, stress-free: the share changes", "rutile TiO₂ with n times 1 Sn for Ti, with its cations in a quasi-random order, stress-free: the share changes"], "method": "Plane-wave PAW DFT in VASP 6.6.1 (a patched build, r10), at 0 K and without spin, in a neutral periodic cell, Ti₁₅SnO₃₂. It has a cutoff of 600 eV, mostly the GW potentials, a correction for Pulay stress, and 8 k-points, moved a quarter of a step off Γ. The learned potential PET-MAD searched for distortions from 34 shaken starts, and PBEsol relaxed its lowest minimum. Each functional relaxed the atoms and the lattice itself, and went on downhill wherever a vibration at Γ was unstable, alone or with a strain, whose stiffness was taken from the learned potential. So only distortions with this cell's period were tried. Force constants are by central differences: along all 141 directions in PBEsol, and along the soft and polar ones (20 in r²SCAN+rVV10 and 23 in the LDA) in the others, with PBEsol's between the rest. Optical permittivities and Born charges are by perturbation theory, which VASP doesn't have for meta-GGAs. So each permittivity that is labelled r²SCAN+rVV10 has that functional's structure and forces, but PBEsol's optical part and Born charges on that structure. For fields of 1 MV/cm, the atoms are relaxed at fixed strain under the field's forces on their zero-field Born charges, with the symmetry that the field leaves. Gaps are on a finer mesh through Γ. A hybrid's is for the r²SCAN+rVV10 structure, as PBEsol's gap there plus the hybrid's change from it on a coarse mesh. The dielectric-dependent hybrid is PBE0 with its share of exact exchange set to 1 over PBEsol's mean optical permittivity there.", "definitions": "Permittivities are relative and at fixed strain, for one domain with classical ions at 0 K, and have no part from moving walls, hopping defects or carriers. a, b and c are the conventional axes of the ideal rutile structure, as this cell deforms them. Where it shears them, values along a, b and c are along the three perpendicular directions that lie nearest to them. A mean is a third of the trace. A numerical range is for every force constant being 0.1 eV/Å² stiffer or softer, and a permittivity is given as over a value where a direction that carries a dipole is too flat to resolve. The permittivity between two fields is the change in electric displacement over the change in field, each applied to the relaxed cell. An axis's soft mode is the lowest transverse vibration that gives at least a tenth of the ions' permittivity along it, or else the one that gives most. Where several give about a tenth, a slight change in the forces can change which that is. A negative frequency is an imaginary one. A polar distortion is one that allows a polarisation which the ions on their ideal sites wouldn't, and may be only a dopant's off-centring. Shifts are from the nearest ideal sites, less the anions' mean shift. Their polarisation has no part from the electrons, and includes that of the atoms that move around a dopant or vacancy, which isn't ferroelectricity. Space groups hold within 0.012 Å, and coordinations are Hoppe's effective ones. A cell's framework is the bonds of the cations on Ti's sites, up to 1.3 times each one's mean length. The cell counts as its phase while it keeps most of the ideal framework's bonds, gains few others, and keeps roughly its shape, so it may be tilted, distorted, or rebuilt around a dopant.", "known_errors": ["Against measurements, where the first method is judged by marks that were set beforehand. In these checks alone, a cell with any polar distortion counts as having a 1/ε of 0, since none of the measured crystals is ferroelectric.", "1/ε of rutile, anatase, SnO₂ and GeO₂ at room temperature, in r²SCAN+rVV10, PBEsol and the LDA: 7 values are off by a mean 27%, 31% and 21%, or with signs −23%, −31% and −19% (mark 20%). That misses.", "1/ε of rutile, titanates and BaZrO₃ under 50 K, in r²SCAN+rVV10, PBEsol and the LDA: 6 values are off by a mean 32%, 49% and 31%, or with signs −27%, −49% and −2.7% (mark 20%). That misses.", "1/ε between undoped oxides or their axes, in r²SCAN+rVV10, PBEsol and the LDA: 20 changes are off by 23%, 24% and 26% of their mean size (mark 50%); the sign is right in 20, 20 and 20 of 20 (mark 80%). That passes. Scored again afterwards, with each polar cell's own permittivity: 20 changes are off by 24%, 26% and 26% of their mean size; the sign is right in 20, 19 and 20 of 20.", "1/ε with doping or alloying, in rutile, perovskites and MgO, where Al in rutile has only a sign, in r²SCAN+rVV10, PBEsol and the LDA: 7 changes are off by 132%, 122% and 136% of their mean size (mark 50%); the sign is right in 8, 5 and 7 of 10 (mark 80%). That misses. Scored again afterwards, with each polar cell's own permittivity: 7 changes are off by 62%, 72% and 63% of their mean size; the sign is right in 8, 6 and 7 of 10.", "SrTiO₃'s permittivity between ±1 MV/cm at room temperature, from a fit that is probably extrapolated, and which of two directions in rutile a field lowers more, in r²SCAN+rVV10, PBEsol and the LDA: 1 value is off by 39%, 54% and 17%, or with signs 39%, 54% and 17% (mark 30%); the sign is right in 1, 1 and 1 of 1 (mark 100%). That misses.", "Undoped oxides' soft modes at room temperature, in r²SCAN+rVV10, PBEsol and the LDA: 11 values are off by a mean 17%, 27% and 15%, or with signs −14%, −27% and −9% (mark 15%). That misses.", "Undoped oxides' lattice constants at room temperature, in r²SCAN+rVV10, PBEsol and the LDA: 12 values are off by a mean 0.2%, 0.3% and 1.2%, or with signs −0.2%, −0.3% and −1.2% (mark 0.5%). That passes.", "Undoped oxides' optical permittivity, which for the first method is PBEsol's on its structure, in r²SCAN+rVV10, PBEsol and the LDA: 7 values are off by a mean 15%, 16% and 15%, or with signs 15%, 16% and 15% (mark 10%). That misses.", "Undoped oxides' gaps, mostly optical ones, in HSE06, the dielectric-dependent hybrid, r²SCAN+rVV10, PBEsol and the LDA: 18 values are off by a mean 8%, 6%, 29%, 42% and 40%, or with signs −2.6%, 3.0%, −29%, −42% and −40% (mark 10%); 11 changes are off by 38%, 20%, 38%, 48% and 43% of their mean size (mark 50%); the sign is right in 10, 11, 10, 9 and 10 of 11 (mark 80%). That passes.", "Undoped rutile TiO₂ is much too soft here. Its permittivity in r²SCAN+rVV10 is about 270 along a and 440 along c, against a measured 90 and 167 at room temperature, and 115 and 251 at 4 K (Samara and Peercy). So it probably turns polar too readily with strain or dopants. In PBEsol even the stress-free crystal distorts, by its vibration at (½, ½, ¼), which the real one doesn't.", "A ferroelectric cell's permittivity is that of one frozen domain. So a dopant or strain that makes it more polar can lower it here, and yet raise it at room temperature, by bringing the Curie point nearer. No such permittivity has a check against measurements.", "A finer k-mesh moved a soft mode's force constant by up to 0.1 eV/Å² in rutile, anatase and SrTiO₃, which is about 3% of a permittivity of 100, and 30% of one of 1,000. Equivalent axes can differ by as much. Four cases were repeated whole on finer meshes, which moved their gaps by under 1%.", "In the first 63 repeats in Quantum ESPRESSO, with other potentials, PBEsol's 1/ε differed by a median 3%. Soft crystals differed more: KTaO₃'s permittivity was about 330 here and 2,500 there, and BaO's 109 and 75.", "A doped cell is one arrangement, and not an average over them. So the arrangement, and the cell's shape, can decide the sign of a change, and of a trend with the share.", "The learned potential slightly favours polar forms. Of the first 135 cells that were searched again from another seed, two ended lower, by 1 and 4 meV per formula unit. "], "doubts": ["Some of these results are doubtful; see the notes after them."], "principal_static_permittivities": {"LDA": [244, 261, 362]}, "its_share_of_the_ions'_permittivity": {"LDA": [0.23, 0.23, 0.35]}, "gap_eV": {"LDA": 1.84, "HSE06": 3.4, "dielectric-dependent hybrid": 3.05}, "dielectric-dependent_hybrid's_share_of_exact_exchange": 0.133, "space_group": {"r²SCAN+rVV10": "Fmmm", "PBEsol": "Cm, with a polar distortion", "LDA": "Fmmm"}, "a_b_c_A": {"LDA": [4.565, 4.565, 2.936]}, "angles_deg": {"LDA": [90.0, 90.0, 89.9]}, "volume_per_formula_unit_A3": {"LDA": 30.59}, "polarisation_of_the_ions'_shifts_by_formal_charges_uC_per_cm2": {"LDA": 0.0}, "changes": {"from": "rutile TiO₂, stress-free", "the gap, in eV": {"LDA": 0.0, "HSE06": 0.0, "dielectric-dependent hybrid": 0.05, "methods_agree_on_the_sign": "too close to tell"}}, "notes_on_the_results": {"doubts": ["In PBEsol a vibration that carries a dipole is so soft that the static permittivity along c (the most polarisable axis in PBEsol) is uncertain by more than 20%.", "The functionals differ more than twofold on the static permittivity along c (the most polarisable axis in PBEsol).", "The cell has a polar distortion in PBEsol but not in r²SCAN+rVV10 and the LDA, so their static permittivities lie on opposite sides of a polar instability.", "In PBEsol the cell is polar, so its permittivity may be a frozen ferroelectric's, and far from that at room temperature."]}, "run_times": ["a search with the learned potential PET-MAD, 6 runs (24 to 48 atoms): 56 to 176 s each on 16 vCPUs (AMD EPYC, Intel Xeon).", "PBEsol relaxation in VASP, 11 runs (48 atoms): 109 to 1,343 s each on 32 vCPUs (AMD EPYC, Intel Xeon).", "PBEsol forces on displaced atoms in VASP, 31 runs (48 atoms): 1,166 to 3,736 s each on 32 vCPUs (AMD EPYC, Intel Xeon).", "r²SCAN+rVV10 relaxation in VASP, 5 runs (48 atoms): 510 to 2,503 s each on 32 vCPUs (AMD EPYC, Intel Xeon).", "PBEsol permittivity and Born charges by perturbation theory in VASP, 3 runs (48 atoms): 1,826 to 6,747 s each on 32 vCPUs (AMD EPYC).", "r²SCAN+rVV10 forces on displaced atoms in VASP, 7 runs (48 atoms): 1,000 to 2,023 s each on 32 vCPUs (AMD EPYC, Intel Xeon).", "r²SCAN+rVV10 relaxation under constant forces in VASP, 3 runs (48 atoms): 1,463 to 3,147 s each on 32 vCPUs (AMD EPYC, Intel Xeon).", "r²SCAN+rVV10 levels on a fine mesh in VASP (48 atoms): 1,275 s on 32 vCPUs (AMD EPYC).", "PBEsol relaxation under constant forces in VASP, 2 runs (48 atoms): 820 to 1,212 s each on 32 vCPUs (AMD EPYC).", "PBEsol levels on a fine mesh in VASP, 5 runs (48 atoms): 705 to 1,165 s each on 32 vCPUs (AMD EPYC).", "LDA relaxation in VASP, 4 runs (48 atoms): 165 to 1,228 s each on 32 vCPUs (AMD EPYC).", "LDA forces on displaced atoms in VASP, 5 runs (48 atoms): 145 to 1,517 s each on 32 vCPUs (AMD EPYC, Intel Xeon).", "LDA permittivity and Born charges by perturbation theory in VASP (48 atoms): 2,996 s on 32 vCPUs (AMD EPYC).", "LDA relaxation under constant forces in VASP, 2 runs (48 atoms): 524 to 1,249 s each on 32 vCPUs (AMD EPYC).", "LDA levels on a fine mesh in VASP (48 atoms): 923 s on 32 vCPUs (AMD EPYC).", "HSE06 single point in VASP, 6 runs (24 to 48 atoms): 648 to 2,247 s each on 32 vCPUs (AMD EPYC, Intel Xeon).", "dielectric-dependent hybrid single point in VASP (48 atoms): 2,241 s on 32 vCPUs (AMD EPYC).", "PBEsol relaxation in VASP, 6 runs (24 atoms): 154 to 585 s each on 16 vCPUs (AMD EPYC, Intel Xeon).", "PBEsol forces on displaced atoms in VASP, 9 runs (24 atoms): 512 to 931 s each on 16 vCPUs (AMD EPYC, Intel Xeon).", "r²SCAN+rVV10 relaxation in VASP, 3 runs (24 atoms): 811 to 1,492 s each on 16 vCPUs (AMD EPYC).", "PBEsol permittivity and Born charges by perturbation theory in VASP, 2 runs (24 atoms): 1,226 to 1,533 s each on 16 vCPUs (AMD EPYC).", "r²SCAN+rVV10 forces on displaced atoms in VASP, 4 runs (24 atoms): 730 to 854 s each on 16 vCPUs (Intel Xeon).", "LDA relaxation in VASP, 2 runs (24 atoms): 320 to 877 s each on 16 vCPUs (AMD EPYC).", "LDA forces on displaced atoms in VASP, 2 runs (24 atoms): 286 to 532 s each on 16 vCPUs (AMD EPYC, Intel Xeon).", "PBEsol levels on a fine mesh in VASP, 2 runs (24 atoms): 229 to 295 s each on 16 vCPUs (AMD EPYC, Intel Xeon)."]}